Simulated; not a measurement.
{"formula": "Cr5Mn4", "space_group": "I4/mmm", "property": "plasma frequency and Fermi velocity", "method": {"name": "r²SCAN", "program": "The DFT code and BoltzTraP2 26.3.1", "known_error": "In our tests on 28 metals, its plasma frequencies missed the measured ones by 13% in the median and were mostly too high, most of all in the magnets Fe and FeSn, at 1.7 and 2.6 times the measured."}, "notes": ["BoltzTraP2 interpolated the bands from 96 irreducible k-points. The sums over the Fermi surface are at 300 K, without spin–orbit coupling. The plasma frequency is Drude's, unscreened. All electrons are taken to have one mean free path λ, which isn't calculated. Correlations that make electrons heavier are left out.", "These are the figures of the magnetic order that is given, and can change much with that order.", "The remaining notes are on the crystal's structure and ground state.", "r²SCAN puts the magnetic metals Cr, Fe and Co too low in energy beside many of their compounds, so one that has been made can seem unstable, most of all where that element is among its competing phases.", "r²SCAN can give a metal moments that are too large, or that the real one lacks, and can choose the wrong order.", "r²SCAN's large moments on Cr or Mn made several metals' volumes over 5% too large in our tests."], "structure": {"cell": {"a": 9.209, "c": 2.983}, "sites": [["Cr", "2a", 0, 0, 0], ["Cr", "8h", 0.3339, 0.3339, 0], ["Mn", "8i", 0.3292, 0, 0]], "relaxed_in": "r²SCAN", "starting_structure": "a calculated one from the Alexandria database"}, "values": {"plasma_frequency_eV": 3.8, "rms_fermi_velocity_1e5_m_per_s": 3.49, "resistivity_times_mean_free_path_1e-16_ohm_m2": 12.2, "lowest_plasma_frequency_eV": 2.94, "highest_plasma_frequency_eV": 4.17, "resistivity_times_mean_free_path_along_best_axis_1e-16_ohm_m2": 10.2, "resistivity_times_mean_free_path_along_worst_axis_1e-16_ohm_m2": 19.9}, "ground_state": {"method": "r²SCAN", "program": "dft", "energy_above_hull_meV_per_atom": 41, "magnetic_order": "antiferromagnetic"}, "notes_on_the_results": {"notes": ["The plasma frequency is 4.17 eV in the ab plane and 2.94 along c, with a root mean square of 3.80. On their own k-mesh, these sums have 0.64 states per eV and atom at the Fermi level.", "The resistivity times λ is 10.2 × 10⁻¹⁶ Ω m² in the ab plane and 19.9 along c, with a harmonic mean of 12.2."]}, "run_times": {"this_property": ["r²SCAN single point with band energies, 3 runs (18 atoms, 352 k-points, spin-polarised): from 25 s (bands at 45 k-points) to 90 s (bands at 320 k-points) on 16 vCPUs (AMD EPYC), summing to 2.4 min.", "BoltzTraP2, band interpolation and Boltzmann transport, 2 runs (18 atoms, 22 bands): 6 s (45 irreducible k-points) and 7 s (96 irreducible k-points) on 4 vCPUs (AMD EPYC).", "Together these used 39 vCPU-minutes."]}}